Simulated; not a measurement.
{"formula": "Zr3FeRh2", "space_group": "P4/mmm", "property": "magnetocrystalline anisotropy and orbital moments", "method": {"name": "r²SCAN with spin–orbit coupling, in the projected form, by second variation, summed by tetrahedra", "program": "dft", "known_error": "On 20 ferromagnetic metals in our tests, given their measured structures and orders, it had the measured easy direction for 16 and the anisotropy constant within a factor of two for 10, but another order can reverse its sign. r²SCAN has no unique form for spins that can tilt. On 60 random magnets with small cells, in the DFT code but with smearing, older PAW data and coarser k-meshes, the spin–orbit part in its multicollinear form, which we trust less, differed from the projected form's by a median of 21%, and had the other sign for 6. In the projected form, second variation came within 10% of self-consistent runs for 56 of the 58 of those that had both."}, "notes": ["The anisotropy is for 0 K, and includes the dipolar energy. We haven't tested the orbital moments against measurements.", "An element's sites are numbered as they come in the structure.", "The remaining notes are on the crystal's structure and ground state.", "r²SCAN puts the magnetic metals Cr, Fe and Co too low in energy beside many of their compounds, so one that has been made can seem unstable, most of all where that element is among its competing phases.", "r²SCAN can give a metal moments that are too large, or that the real one lacks, and can choose the wrong order."], "caution": "Some of these results are doubtful; see the notes after them.", "values": {"anisotropy_constant_MJ_per_m3": -0.005, "anisotropy_energy_meV_per_magnetic_atom": -0.0033, "easy_plane_at_right_angles_to": "c", "direction_is_clear_of_the_k_point_error": false, "spin_magnetisation_T": 0.12, "orbital_moments_μB": {"spins along c": {"Zr2": -0.01, "Fe": 0.035, "Rh": 0.003}, "spins along a": {"Zr2": -0.012, "Fe": 0.033, "Rh": 0.009}}}, "structure": {"cell": {"a": 3.264, "c": 9.737}, "sites": [["Zr", "1a", 0, 0, 0], ["Zr", "2g", 0, 0, 0.3404], ["Fe", "1d", 0.5, 0.5, 0.5], ["Rh", "2h", 0.5, 0.5, 0.1632]], "relaxed_in": "r²SCAN", "starting_structure": "a calculated one from the Alexandria database"}, "ground_state": {"method": "r²SCAN", "program": "dft", "energy_above_hull_meV_per_atom": 54, "magnetic_order": "ferromagnetic"}, "notes_on_the_results": {"notes": ["Spin–orbit coupling is added to the collinear state by second variation. In r²SCAN the spin moments within atomic spheres are Zr2 −0.27, Fe 1.90, Rh 0.08 μB.", "The spins come out lying in the plane at right angles to c. Along c they cost 0.0033 meV per magnetic atom more, so K = −0.0050 MJ/m³, to within about 0.0206 from the k-points and how they are summed. K is too near its error, so which direction is easier isn't settled.", "In meV per magnetic atom, the energy along a less that along c is made of −0.0051 from spin–orbit coupling in second variation with smearing, +0.0135 from removing the smearing and −0.0116 from the dipolar fields between the atoms (without a sample's shape). Half the change in each element's spin–orbit energy is Zr −0.0010, Fe −0.0243, Rh +0.0149. That splits what two elements cause together equally between them, and would add up to the first part if second order were exact. Here the shares add up to −0.0104, which is far from it, so they are at best a rough guide to which element causes the anisotropy.", "Orbital moments are means over a site's atoms, projected on orthogonalised (Löwdin) atomic orbitals, in second variation, and positive where parallel to the atom's spin.", "The anisotropy field 2|K|/M would be 0.109 T, but no field, magnetic hardness or energy product is given as a value, since K's sign isn't settled.", "The elements' parts add up to far more than the first part, as second order isn't enough, so second variation may be far off a self-consistent result.", "The dipolar part is summed over the spin density of the run without spin–orbit coupling. It leaves out each atom's field on itself, taking an atom to be all the points that lie nearest to it. With touching spheres as the atoms, it would be −0.0109 meV per magnetic atom, in place of −0.0116.", "In its projected form, r²SCAN sees the spin density only along the direction that is being tested, so a tilt of the spins away from that direction has no exchange field.", "By the DFT code's own check, second variation's spin–orbit part may be off even in sign, through terms of higher order in the coupling or too coarse a k-mesh.", "The finest k-mesh has 3,456 points. The directions' energies are summed on it by tetrahedra, which have no smearing but converge more slowly with the k-mesh. The density, the spin and orbital moments and the elements' shares have a Gaussian smearing of 0.1 eV. The PAW data and the cutoff, of 561 eV, are the defaults of the DFT code."]}, "run_times": {"this_property": ["r²SCAN single point (6 atoms, 432 k-points, spin-polarised): 19 s on 4 vCPUs (Intel Xeon).", "NumPy and SciPy, dipolar sum over the spin density: 4 s on 4 vCPUs (Intel Xeon).", "r²SCAN single point with force-theorem magnetic anisotropy, continued from the converged state (6 atoms, 432 k-points, 3,456-point k-mesh for the non-self-consistent bands, spin-polarised): 2.6 min on 4 vCPUs (Intel Xeon).", "Together these used 12 vCPU-minutes."]}}